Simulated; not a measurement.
{"material": "amorphous SiO₂/largely crystalline HfO₂ with an oxide layer of 75% Sc and 25% Mg", "family": "dipole layers between amorphous silica and largely crystalline hafnia", "design": {"dopant": "Mg", "codopant": "Sc", "share": 75}, "added_cations_1e14_per_cm2": {"Mg": 1.81, "Sc": 5.44}, "method": "Learned potentials made this structure. NEP89 quenched the two films, and PET-MAD relaxed them, and then, with every mass set to 25 u, melted the middle of the stack at 5000 K, held it at 3200 K for 4.5 ps, cooled it to 1400 K in 9 ps and then to 100 K, and relaxed it. r²SCAN at 500 eV (PAW, Γ point, dipole correction) then relaxed it for up to 12 steps, towards 0.12 eV/Å. Atoms tagged 0 stayed where the potentials put them, and those tagged 2 moved as one body. The undoped stacks' and crystalline oxides' values were calculated beforehand in the DFT code, with the same PAW files. A threshold shift is the vacuum step of a blank, which is the same stack with a layer of HfO₂, less this stack's.", "check_against_measurements": "This method missed its check: for six elements, differences between mean shifts were 0.32 V off, where 0.25 was allowed and predicting no change gives 0.44. That supports a large change's direction, and not its size. The other quantities are unchecked. Measured with Sc alone, in other stacks: −0.05 V for a whole film of its oxide, with fixed charge taken out (Adachi et al., ECS Transactions 11(4), 157, 2007).", "limits": "There is no silicon channel, gate metal or fixed charge, and the layer was put at the interface by hand. The potentials have no explicit long-range electrostatics. PET-MAD's energies favour large dipoles more than r²SCAN's do, so it probably exaggerates differences between layers. The slab's free faces can set its gap. The melt's height is fixed by an assumed volume for each oxide, which the added thickness mostly repeats.", "note": "This is one small glass. Its step scatters from glass to glass by 0.6 to 1.2 V, depending on the layer, so only the mean of many is a prediction. A state's shares are as the DFT code divides it among the atoms, and another division would give other shares.", "zero_of_the_shifts": "The blank only adds HfO₂ to HfO₂, which should shift nothing, yet its vacuum step lies 0.26 ± 0.05 V from that of the stack with no layer, for an unknown cause. So the zero of these shifts is unsure by about that much, and those from the blank were mostly more negative than the measured ones. This layer's mean shift is negative from the blank and positive from the stack with no layer, so the calculation doesn't show which way it moves a threshold.", "threshold_shift_of_all_cells_V": {"mean": -0.183, "standard_error": 0.07, "cells": 128, "mean_from_the_stack_with_no_layer": 0.082}, "r2SCAN": {"vacuum_step_hafnia_less_silica_eV": 0.024, "slab_gap_eV": 3.732, "highest_filled_state_shares": {"O": 0.95, "Si": 0.0, "Hf": 0.05, "Mg": 0.0, "Sc": 0.0}, "lowest_empty_state_shares": {"O": 0.38, "Si": 0.07, "Hf": 0.0, "Mg": 0.01, "Sc": 0.54}, "threshold_shift_V": -1.878, "largest_force_left_eV_per_angstrom": 0.072, "dopants": {"Mg": {"effective_coordination_number": 3.86, "oxygen_bond_angstrom": 1.977, "share_of_its_oxygens_on_Si": 0.62, "share_of_its_oxygens_on_Hf": 0.38}, "Sc": {"effective_coordination_number": 4.34, "oxygen_bond_angstrom": 2.041, "share_of_its_oxygens_on_Si": 0.58, "share_of_its_oxygens_on_Hf": 0.46}}, "Si_O_Si_bridges": 41, "oxygens_on_one_Si": 14, "O_O_bonds": 0}, "structure_from_the_learned_potentials": {"cell_angstrom": [10.5, 10.5, 29.0], "elements": "O O O O O O O O O O Si O O Si O Si O Si Si Si O O Si O Si Si O O O O O O O O O Si Si Si Si O O O O Si Si Si Si O O O O O O Si O Si Si Si O Si Si O O O Si O O O O O O O Hf O O Hf O O O Hf Hf O Hf O Hf Hf Hf Hf O Hf O O Hf O O O Hf Hf Hf O O O O O O O O O O O O Hf Hf O Hf Hf O O O Hf O O Hf O O O O O Hf O O O O O O Hf O O Hf O O O O Hf O O Mg Mg Sc O O Sc O O Sc O O O O Sc O Sc Sc", "tags": "0000001010011001100101110011100000010111111100110101001010111010101111111112112222111122112121221122222111122212112212111111212121221221221122221111111111111111111", "positions_angstrom": [[5.554, 1.892, 6.426], [6.562, 4.452, 5.917], [10.26, 9.547, 7.863], [0.335, 1.472, 8.982], [4.855, 10.169, 7.79], [3.696, 0.195, 5.449], [10.088, 4.499, 12.015], [0.95, 10.071, 5.536], [1.18, 9.374, 12.887], [6.982, 8.707, 7.891], [5.445, 3.518, 6.72], [4.6, 7.792, 16.317], [4.226, 0.972, 12.124], [2.313, 3.588, 6.353], [0.058, 5.784, 8.129], [3.457, 7.296, 9.719], [1.604, 4.945, 16.015], [0.138, 5.9, 6.514], [1.889, 1.726, 8.586], [4.215, 8.75, 15.083], [4.656, 7.613, 8.695], [2.052, 7.081, 8.967], [9.617, 0.331, 16.36], [8.05, 3.97, 10.047], [2.177, 0.62, 5.91], [10.296, 10.442, 9.192], [7.786, 5.499, 12.197], [1.581, 1.46, 12.146], [7.423, 0.052, 11.857], [8.821, 9.131, 5.832], [3.919, 3.954, 6.262], [5.776, 3.847, 8.31], [0.394, 7.495, 6.164], [2.238, 0.575, 7.518], [6.264, 9.827, 5.65], [7.602, 9.529, 10.585], [7.304, 8.705, 6.278], [3.062, 1.756, 11.456], [0.856, 6.09, 9.469], [1.553, 2.289, 15.697], [8.704, 10.267, 9.664], [6.336, 5.863, 10.13], [3.388, 8.327, 10.934], [2.642, 4.733, 11.081], [7.601, 5.665, 6.36], [6.919, 4.729, 9.114], [8.165, 1.186, 12.812], [3.347, 7.551, 14.262], [7.612, 5.646, 7.982], [3.744, 5.84, 10.557], [9.173, 5.46, 5.913], [9.764, 0.777, 12.831], [2.057, 3.175, 7.901], [10.387, 9.056, 6.32], [0.537, 10.026, 10.562], [5.102, 0.3, 6.306], [6.91, 6.655, 11.441], [5.566, 8.991, 8.656], [1.506, 4.661, 9.957], [0.65, 0.108, 12.085], [8.524, 4.163, 11.627], [7.103, 7.134, 5.823], [5.704, 7.122, 12.378], [1.957, 2.213, 5.487], [0.331, 5.957, 12.333], [1.336, 4.87, 6.003], [6.047, 9.546, 10.081], [8.189, 2.728, 12.301], [1.41, 7.493, 16.306], [0.162, 6.686, 10.831], [2.861, 1.551, 9.849], [7.845, 7.976, 11.042], [5.06, 2.835, 17.907], [9.05, 1.657, 15.585], [8.442, 6.939, 19.844], [1.373, 7.214, 22.018], [6.599, 6.964, 18.008], [8.468, 4.374, 19.645], [8.373, 5.849, 23.494], [10.124, 4.549, 23.123], [4.876, 1.965, 22.021], [4.876, 5.846, 23.49], [10.113, 5.549, 19.285], [8.418, 1.702, 19.897], [1.665, 3.434, 17.389], [8.271, 8.247, 18.083], [6.622, 9.798, 23.12], [6.626, 4.553, 23.121], [9.752, 4.238, 14.774], [6.589, 0.279, 19.434], [6.622, 8.326, 21.728], [3.629, 4.382, 17.414], [1.372, 1.964, 22.022], [1.15, 6.969, 19.813], [1.372, 8.654, 23.543], [8.371, 0.596, 23.498], [4.871, 8.24, 18.356], [10.197, 0.16, 19.54], [10.121, 9.8, 23.121], [3.124, 3.075, 21.737], [10.124, 3.076, 21.735], [8.37, 8.655, 23.54], [4.877, 3.406, 23.547], [3.024, 9.831, 15.191], [1.473, 9.653, 19.803], [4.91, 6.894, 19.932], [1.546, 4.496, 19.237], [4.87, 0.596, 23.493], [10.124, 8.325, 21.731], [3.123, 8.327, 21.731], [3.002, 1.885, 17.929], [8.373, 7.214, 22.016], [3.327, 5.388, 19.496], [8.398, 9.743, 16.401], [4.872, 7.214, 22.016], [3.124, 4.549, 23.123], [1.288, 1.615, 19.917], [1.374, 5.845, 23.491], [6.368, 9.498, 17.752], [6.718, 5.5, 19.385], [0.39, 10.228, 15.618], [3.13, 9.514, 17.929], [1.509, 8.261, 18.289], [6.782, 4.031, 17.798], [8.374, 3.406, 23.548], [8.271, 9.636, 19.59], [10.121, 5.797, 21.535], [4.994, 4.333, 19.595], [8.374, 1.963, 22.023], [4.944, 1.718, 19.691], [1.373, 3.403, 23.551], [3.116, 0.548, 21.536], [5.515, 9.522, 14.548], [3.123, 5.798, 21.537], [10.119, 0.547, 21.538], [3.048, 0.461, 19.443], [4.873, 8.654, 23.544], [6.62, 0.548, 21.537], [8.476, 2.878, 18.223], [4.85, 9.696, 19.791], [1.37, 0.595, 23.495], [6.625, 5.798, 21.533], [6.626, 3.076, 21.734], [3.122, 9.801, 23.121], [10.148, 3.945, 17.708], [3.156, 6.872, 18.145], [5.643, 0.147, 12.97], [3.054, 1.038, 16.074], [3.075, 6.247, 16.234], [6.915, 1.515, 17.797], [9.903, 1.149, 17.792], [3.781, 7.118, 12.389], [10.202, 9.07, 18.134], [7.112, 1.064, 14.013], [10.348, 5.796, 15.704], [9.563, 6.564, 17.547], [3.292, 3.392, 11.6], [2.01, 5.592, 12.358], [4.96, 1.627, 16.213], [1.306, 8.771, 14.712], [0.108, 6.742, 13.714], [6.61, 0.426, 15.96], [10.479, 2.538, 14.51]]}, "structure_after_r2SCAN": {"cell_angstrom": [10.5, 10.5, 29.0], "elements": "O O O O O O O O O O Si O O Si O Si O Si Si Si O O Si O Si Si O O O O O O O O O Si Si Si Si O O O O Si Si Si Si O O O O O O Si O Si Si Si O Si Si O O O Si O O O O O O O Hf O O Hf O O O Hf Hf O Hf O Hf Hf Hf Hf O Hf O O Hf O O O Hf Hf Hf O O O O O O O O O O O O Hf Hf O Hf Hf O O O Hf O O Hf O O O O O Hf O O O O O O Hf O O Hf O O O O Hf O O Mg Mg Sc O O Sc O O Sc O O O O Sc O Sc Sc", "tags": "0000001010011001100101110011100000010111111100110101001010111010101111111112112222111122112121221122222111122212112212111111212121221221221122221111111111111111111", "positions_angstrom": [[5.554, 1.892, 6.426], [6.562, 4.452, 5.917], [10.26, 9.547, 7.863], [0.335, 1.472, 8.982], [4.855, 10.169, 7.79], [3.696, 0.195, 5.449], [10.126, 4.411, 11.96], [0.95, 10.071, 5.536], [1.181, 9.267, 12.91], [6.982, 8.707, 7.891], [5.445, 3.518, 6.72], [4.828, 7.607, 16.318], [4.333, 0.913, 12.073], [2.313, 3.588, 6.353], [0.058, 5.784, 8.129], [3.479, 7.239, 9.729], [1.844, 4.749, 16.07], [0.138, 5.9, 6.514], [1.889, 1.726, 8.586], [4.435, 8.557, 15.081], [4.656, 7.613, 8.695], [2.08, 7.028, 8.965], [9.819, 0.099, 16.423], [8.056, 3.944, 10.009], [2.177, 0.62, 5.91], [10.296, 10.442, 9.192], [7.852, 5.457, 12.157], [1.678, 1.332, 12.174], [7.472, -0.009, 11.889], [8.821, 9.131, 5.832], [3.919, 3.954, 6.262], [5.776, 3.847, 8.31], [0.394, 7.495, 6.164], [2.238, 0.575, 7.518], [6.264, 9.827, 5.65], [7.619, 9.513, 10.586], [7.304, 8.705, 6.278], [3.126, 1.671, 11.444], [0.88, 6.043, 9.474], [1.789, 2.059, 15.775], [8.708, 10.278, 9.662], [6.35, 5.857, 10.129], [3.412, 8.223, 10.977], [2.68, 4.645, 11.042], [7.601, 5.665, 6.36], [6.919, 4.729, 9.114], [8.225, 1.147, 12.816], [3.538, 7.364, 14.272], [7.612, 5.646, 7.982], [3.78, 5.754, 10.513], [9.173, 5.46, 5.913], [9.831, 0.74, 12.825], [2.057, 3.175, 7.901], [10.387, 9.056, 6.32], [0.551, 9.993, 10.55], [5.102, 0.3, 6.306], [6.976, 6.627, 11.43], [5.566, 8.991, 8.656], [1.53, 4.603, 9.929], [0.696, 0.012, 12.095], [8.562, 4.101, 11.587], [7.103, 7.134, 5.823], [5.782, 7.08, 12.38], [1.957, 2.213, 5.487], [0.391, 5.838, 12.338], [1.336, 4.87, 6.003], [6.067, 9.54, 10.076], [8.188, 2.664, 12.231], [1.645, 7.302, 16.3], [0.214, 6.619, 10.855], [2.867, 1.505, 9.837], [7.885, 7.95, 10.995], [5.298, 2.62, 17.968], [9.194, 1.403, 15.647], [8.693, 6.701, 19.878], [1.622, 6.967, 22.062], [6.846, 6.76, 18.049], [8.712, 4.146, 19.694], [8.622, 5.602, 23.538], [10.372, 4.302, 23.167], [5.124, 1.718, 22.065], [5.124, 5.599, 23.534], [10.364, 5.31, 19.333], [8.651, 1.462, 19.942], [1.919, 3.231, 17.442], [8.526, 8.017, 18.124], [6.87, 9.551, 23.164], [6.875, 4.306, 23.165], [10.064, 3.987, 14.76], [6.828, 0.051, 19.475], [6.871, 8.079, 21.772], [3.888, 4.176, 17.444], [1.621, 1.717, 22.066], [1.403, 6.737, 19.844], [1.621, 8.407, 23.587], [8.62, 0.349, 23.541], [5.119, 8.028, 18.373], [10.45, -0.083, 19.592], [10.37, 9.553, 23.165], [3.373, 2.828, 21.78], [10.372, 2.829, 21.779], [8.619, 8.408, 23.584], [5.126, 3.159, 23.591], [3.235, 9.639, 15.162], [1.734, 9.405, 19.837], [5.158, 6.657, 19.956], [1.803, 4.274, 19.28], [5.119, 0.349, 23.537], [10.372, 8.078, 21.775], [3.372, 8.08, 21.775], [3.25, 1.691, 18.01], [8.622, 6.967, 22.06], [3.584, 5.177, 19.537], [8.631, 9.486, 16.444], [5.121, 6.967, 22.06], [3.373, 4.302, 23.167], [1.518, 1.369, 19.947], [1.623, 5.598, 23.535], [6.582, 9.313, 17.765], [6.959, 5.28, 19.43], [0.616, 10.069, 15.659], [3.364, 9.333, 17.928], [1.756, 8.036, 18.321], [7.018, 3.823, 17.856], [8.623, 3.16, 23.591], [8.505, 9.398, 19.611], [10.369, 5.55, 21.579], [5.229, 4.092, 19.646], [8.622, 1.716, 22.066], [5.195, 1.477, 19.735], [1.621, 3.156, 23.594], [3.364, 0.301, 21.58], [5.72, 9.359, 14.549], [3.372, 5.552, 21.58], [10.368, 0.3, 21.581], [3.294, 0.231, 19.492], [5.122, 8.407, 23.588], [6.869, 0.301, 21.58], [8.713, 2.657, 18.29], [5.093, 9.446, 19.828], [1.619, 0.348, 23.539], [6.874, 5.551, 21.577], [6.875, 2.829, 21.777], [3.37, 9.554, 23.165], [10.394, 3.701, 17.756], [3.402, 6.666, 18.165], [5.705, 0.122, 13.065], [3.26, 0.766, 16.203], [3.314, 6.042, 16.262], [7.147, 1.313, 17.838], [10.109, 0.912, 17.845], [3.868, 6.976, 12.388], [10.453, 8.848, 18.167], [7.207, 1.038, 14.043], [10.587, 5.574, 15.72], [9.828, 6.33, 17.582], [3.332, 3.31, 11.572], [2.063, 5.472, 12.338], [5.171, 1.384, 16.271], [1.495, 8.605, 14.726], [0.207, 6.588, 13.741], [6.846, 0.253, 16.02], [10.704, 2.236, 14.605]]}, "run_times": ["melt and quench of 2 cells with the learned potential PET-MAD, 64 runs (163 atoms): 2,967 to 6,470 s each on 4 vCPUs (AMD EPYC, Intel Xeon).", "r²SCAN relaxation, 128 runs (163 atoms): 99 to 826 s each on 16 vCPUs (AMD EPYC, Intel Xeon).", "HSE06 single point, 4 runs (163 atoms): 669 to 952 s each on 16 vCPUs (Intel Xeon)."]}